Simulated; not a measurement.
{"formula": "SrAg2FeF8", "space_group": "P2/m", "property": "band gap", "method": {"name": "HSE06, without phonons or spin–orbit coupling", "program": "dft", "known_error": "In our tests on 44 magnetic insulators of 3d metals, HSE06 missed the measured gap, mostly an edge of absorption, by 0.7 eV on average, and was usually too wide."}, "notes": ["Those differ slightly, which adds to the error of any difference between the runs, and can by itself fail a check.", "Whether the gap is direct is judged in the zone of the magnetic cell, which is twice as large as the crystal's primitive cell and folds its bands.", "HSE06 can hold up moments and open a false gap in a compound that is really a metal, as many with one d electron or a mixed valence are.", "The remaining notes are on the crystal's structure and ground state.", "r²SCAN+U can choose the wrong magnetic order, or give one to a crystal that really has none."], "values": {"band_gap_eV": 0.86, "gap_type": "direct", "least_direct_gap_eV": 0.86, "sizes_of_the_largest_moments_within_atomic_spheres_μB": {"Fe": 4.12, "Ag": 0.33, "F": 0.12}}, "structure": {"cell": {"a": 4.524, "b": 7.098, "c": 5.365, "beta": 95.77}, "sites": [["Ag", "2i", 0, 0.2602, 0], ["Sr", "1g", 0.5, 0, 0.5], ["Fe", "1h", 0.5, 0.5, 0.5], ["F", "2m", 0.0268, 0, 0.2402], ["F", "2n", 0.1283, 0.5, 0.2758], ["F", "4o", 0.3924, 0.2948, 0.7139]], "relaxed_in": "r²SCAN+U (U = 2.5 eV on Fe)", "starting_structure": "a calculated one from the Alexandria database"}, "ground_state": {"method": "r²SCAN+U", "program": "dft", "energy_above_hull_meV_per_atom": 59, "band_gap_eV": 0.4, "magnetic_order": "antiferromagnetic"}, "run_times": {"this_property": ["HSE06 single point with band energies (24 atoms, 24 k-points, bands at 4 k-points, spin-polarised): 61 s on 16 vCPUs (AMD EPYC).", "PBEsol+U single point, 2 runs (24 atoms, 8 k-points, spin-polarised): 13 to 15 s each on 4 vCPUs (AMD EPYC).", "PBEsol+U search for the lowest filling of the orbitals (24 atoms, 8 k-points, spin-polarised, light settings): 19 s on 4 vCPUs (AMD EPYC).", "HSE06 single point with band energies (24 atoms, 24 k-points, bands at 4 k-points, spin-polarised): 5.3 min on 16 vCPUs (AMD EPYC).", "Together these used 1.8 vCPU-hours."]}}